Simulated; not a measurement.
{"formula": "KPbBrF2", "space_group": "Cmcm", "property": "spin–orbit splittings at the band edges", "method": {"name": "r²SCAN with spin–orbit coupling", "program": "dft", "known_error": "In our tests on 11 semiconductors with no atom heavier than tellurium, r²SCAN's split-off energies were typically 5% under the measured ones (in Carrier and Wei, arXiv:cond-mat/0403409), while its gaps are usually too narrow, and its spin splittings have had only one test against measurement (Sakano et al., arXiv:1205.3005)."}, "notes": ["The bands, and so the gap, were made self-consistent with spin–orbit coupling, with no atom moved.", "The crystal has an inversion, which with time reversal keeps every level twofold, so no band's spins are split.", "Coordinates of k are in the reciprocal axes of the conventional cell.", "The remaining notes are on the crystal's structure and ground state.", "Without spin–orbit coupling, the gap in r²SCAN of a halide of Tl or Pb is typically about 10% too narrow.", "With spin–orbit coupling a gap in r²SCAN is usually too narrow, so it needn't be nearer the real one than the gap without."], "structure": {"cell": {"a": 5.997, "b": 13.045, "c": 5.792}, "sites": [["K", "4c", 0, 0.1097, 0.25], ["Pb", "4c", 0, 0.4005, 0.25], ["Br", "4c", 0, 0.755, 0.25], ["F", "8e", 0.2777, 0, 0]], "relaxed_in": "r²SCAN", "starting_structure": "a calculated one from the Open Quantum Materials Database"}, "values": {"r²SCAN_gap_without_the_coupling_eV": 4.61, "r²SCAN_gap_with_the_coupling_eV": 4.07, "valence_top_at": "near k = (0.36, 1, 0)", "conduction_bottom_at": "zone-boundary point k = (0, 1, 0)", "valence_spin_splitting_meV": 0, "valence_spin_splitting_coefficient_α_eV_Å": 0, "conduction_spin_splitting_meV": 0, "conduction_spin_splitting_coefficient_α_eV_Å": 0}, "ground_state": {"method": "r²SCAN", "program": "dft", "energy_above_hull_meV_per_atom": 0, "magnetic_order": "none"}, "notes_on_the_results": {"notes": ["Without the coupling, neither edge is a threefold level that lies clear of the other bands, so no split-off energy is given."]}, "run_times": {"this_property": ["r²SCAN+SOC single point with band energies (10 atoms, 48 k-points, with a search for the band edges over many further k-points): 7 s on 16 vCPUs (AMD EPYC)."]}}